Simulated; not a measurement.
{"material": "amorphous Zn₀.₉Ta₀.₁O₁.₁₅ on 4H-SiC", "family": "amorphous insulators on GaN and silicon carbide", "design": {"channel": "4H-SiC", "host": "Zn", "guest": "Ta", "share": 0.1, "nitrogen": 0}, "what": "one periodic stack of amorphous Zn₀.₉Ta₀.₁O₁.₁₅ and 4H-SiC(0001), with two interfaces", "formula": "Ta6Zn51C120H24O78Si120", "method": "Quenched from the melt with the learned potential PET-MAD, and partly relaxed in r²SCAN with the channel's inner planes held. The barriers use this stack's line-up, HSE06 edges for the channel, and dielectric-dependent PBE0 edges for the vibrating glass. The channel is two mirrored halves, whose backs are capped with hydrogen and face each other across a gap.", "check_against_measurements": {"summary": "Barriers for holes were compared with 18 photoemission values from three groups, mostly of simple oxides on GaN. A change of insulator within one group's values was 0.63 eV off, against 1.03 eV for predicting no change, but among the metal oxides alone it was hardly better than predicting no change. Barriers for electrons failed the same check (1.6 eV off, no better than no change), and oxynitrides, the interface's own dipole and the other properties are unchecked.", "properties": {"barrier for holes": {"bar": "missed, with an error in a change of 0.63 eV, where 0.5 was allowed and predicting no change gives 1.03", "least_change_taken_as_resolved": "0.65 eV"}}, "failed": {"barrier for electrons": "an error in a change of 1.63 eV, against a bar of 0.50 and 1.60 for predicting no change"}}, "known_limit": "Against 12 measured cases on GaN and SiC, ten of this method's conduction edges were within about 0.8 eV, as often high as low. MgO's was about 3 eV too low, and that of an oxide of Al and Ti 1.5 eV too high. So a change in the barrier for electrons between insulators was no better than predicting none.", "caveats": ["By our own rule, a cell is partly crystallised if its cations' strongest Bragg peak is over half a perfect crystal's. Glassy ones have 0.15 to 0.4 of it, and some lie between.", "The hybrid's gaps of these glasses can miss those of real films by about 2 eV either way. Silica's is 9.9 eV against a measured 8.9 (Afanas'ev and Stesmans, 2000), and MgO's barriers on GaN are 2.3 eV for holes and 0.1 for electrons, against a measured 1.2 and 2.8 (Supardan and colleagues, 2019)."], "quench_ps": 15.0, "partly_crystallised": false, "strongest_bragg_peak_of_the_cations": 0.389, "barriers_ev": {"electrons": -1.02, "holes": 1.445}, "r2scan_gap_at_one_k_point_ev": 1.903, "largest_force_left_ev_angstrom": 0.161, "structure_from_learned_potential": {"lattice_angstrom": [[9.228, 5.328, 0.0], [-9.228, 5.328, 0.0], [0.0, 0.0, 46.812]], "sites_fractional": [["Si", 0.9959, 0.4999, 0.5853], ["Si", 0.1634, 0.834, 0.5856], ["Si", 0.9982, 0.0039, 0.5866], ["Si", 0.1657, 0.3356, 0.5865], ["Si", 0.3315, 0.6694, 0.5858], ["Si", 0.3315, 0.1674, 0.5863], ["Si", 0.497, 0.4999, 0.5853], ["Si", 0.6636, 0.8328, 0.5851], ["Si", 0.4984, 0.0003, 0.586], ["Si", 0.6655, 0.3336, 0.5855], ["Si", 0.8304, 0.6671, 0.5861], ["Si", 0.8316, 0.1698, 0.5851], ["C", 0.1639, 0.6667, 0.5725], ["C", 0.3319, 0.0007, 0.5727], ["C", 0.1659, 0.1688, 0.5727], ["C", 0.3316, 0.5022, 0.5724], ["C", 0.4979, 0.8343, 0.5721], ["C", 0.4987, 0.3334, 0.5725], ["C", 0.6647, 0.6666, 0.5721], ["C", 0.831, 0.0016, 0.5725], ["C", 0.664, 0.1671, 0.572], ["C", 0.8309, 0.5009, 0.5721], ["C", 0.9971, 0.835, 0.5728], ["C", 0.9993, 0.3349, 0.5722], ["Si", 0.1662, 0.6665, 0.5319], ["Si", 0.3331, 0.0002, 0.532], ["Si", 0.1665, 0.167, 0.5321], ["Si", 0.3329, 0.5004, 0.5319], ["Si", 0.4995, 0.8334, 0.5317], ["Si", 0.4997, 0.3331, 0.5319], ["Si", 0.6664, 0.6666, 0.5317], ["Si", 0.833, 0.0003, 0.5319], ["Si", 0.666, 0.1665, 0.5317], ["Si", 0.8328, 0.5002, 0.5317], ["Si", 0.9994, 0.8337, 0.5321], ["Si", 0.0001, 0.3336, 0.5318], ["C", 0.1667, 0.5, 0.5183], ["C", 0.3333, 0.8333, 0.5183], ["C", 0.1667, 1.0, 0.5183], ["C", 0.3333, 0.3333, 0.5183], ["C", 0.5, 0.6667, 0.5183], ["C", 0.5, 0.1667, 0.5183], ["C", 0.6667, 0.5, 0.5183], ["C", 0.8333, 0.8333, 0.5183], ["C", 0.6667, 1.0, 0.5183], ["C", 0.8333, 0.3333, 0.5183], ["C", 0.0, 0.6667, 0.5183], ["C", 0.0, 0.1667, 0.5183], ["Si", 0.1667, 0.5, 0.4778], ["Si", 0.3333, 0.8333, 0.4778], ["Si", 0.1667, 1.0, 0.4778], ["Si", 0.3333, 0.3333, 0.4778], ["Si", 0.5, 0.6667, 0.4778], ["Si", 0.5, 0.1667, 0.4778], ["Si", 0.6667, 0.5, 0.4778], ["Si", 0.8333, 0.8333, 0.4778], ["Si", 0.6667, 1.0, 0.4778], ["Si", 0.8333, 0.3333, 0.4778], ["Si", 0.0, 0.6667, 0.4778], ["Si", 0.0, 0.1667, 0.4778], ["C", 0.1667, 0.6667, 0.4644], ["C", 0.3333, 0.0, 0.4644], ["C", 0.1667, 0.1667, 0.4644], ["C", 0.3333, 0.5, 0.4644], ["C", 0.5, 0.8333, 0.4644], ["C", 0.5, 0.3333, 0.4644], ["C", 0.6667, 0.6667, 0.4644], ["C", 0.8333, 0.0, 0.4644], ["C", 0.6667, 0.1667, 0.4644], ["C", 0.8333, 0.5, 0.4644], ["C", 0.0, 0.8333, 0.4644], ["C", 0.0, 0.3333, 0.4644], ["Si", 0.1667, 0.6667, 0.424], ["Si", 0.3333, 0.0, 0.424], ["Si", 0.1667, 0.1667, 0.424], ["Si", 0.3333, 0.5, 0.424], ["Si", 0.5, 0.8333, 0.424], ["Si", 0.5, 0.3333, 0.424], ["Si", 0.6667, 0.6667, 0.424], ["Si", 0.8333, 0.0, 0.424], ["Si", 0.6667, 0.1667, 0.424], ["Si", 0.8333, 0.5, 0.424], ["Si", 0.0, 0.8333, 0.424], ["Si", 0.0, 0.3333, 0.424], ["C", 1.0, 0.5, 0.4107], ["C", 0.1667, 0.8333, 0.4107], ["C", 0.0, 0.0, 0.4107], ["C", 0.1667, 0.3333, 0.4107], ["C", 0.3333, 0.6667, 0.4107], ["C", 0.3333, 0.1667, 0.4107], ["C", 0.5, 0.5, 0.4107], ["C", 0.6667, 0.8333, 0.4107], ["C", 0.5, 1.0, 0.4107], ["C", 0.6667, 0.3333, 0.4107], ["C", 0.8333, 0.6667, 0.4107], ["C", 0.8333, 0.1667, 0.4107], ["Si", 1.0, 0.5, 0.3703], ["Si", 0.1667, 0.8333, 0.3703], ["Si", 0.0, 0.0, 0.3703], ["Si", 0.1667, 0.3333, 0.3703], ["Si", 0.3333, 0.6667, 0.3703], ["Si", 0.3333, 0.1667, 0.3703], ["Si", 0.5, 0.5, 0.3703], ["Si", 0.6667, 0.8333, 0.3703], ["Si", 0.5, 1.0, 0.3703], ["Si", 0.6667, 0.3333, 0.3703], ["Si", 0.8333, 0.6667, 0.3703], ["Si", 0.8333, 0.1667, 0.3703], ["C", 0.1667, 0.6667, 0.3568], ["C", 0.3333, 0.0, 0.3568], ["C", 0.1667, 0.1667, 0.3568], ["C", 0.3333, 0.5, 0.3568], ["C", 0.5, 0.8333, 0.3568], ["C", 0.5, 0.3333, 0.3568], ["C", 0.6667, 0.6667, 0.3568], ["C", 0.8333, 0.0, 0.3568], ["C", 0.6667, 0.1667, 0.3568], ["C", 0.8333, 0.5, 0.3568], ["C", 0.0, 0.8333, 0.3568], ["C", 0.0, 0.3333, 0.3568], ["H", 0.1667, 0.6667, 0.3339], ["H", 0.3333, 0.0, 0.3339], ["H", 0.1667, 0.1667, 0.3339], ["H", 0.3333, 0.5, 0.3339], ["H", 0.5, 0.8333, 0.3339], ["H", 0.5, 0.3333, 0.3339], ["H", 0.6667, 0.6667, 0.3339], ["H", 0.8333, 0.0, 0.3339], ["H", 0.6667, 0.1667, 0.3339], ["H", 0.8333, 0.5, 0.3339], ["H", 0.0, 0.8333, 0.3339], ["H", 0.0, 0.3333, 0.3339], ["Si", 0.0011, 0.5027, 0.9995], ["Si", 0.1705, 0.8381, 0.0005], ["Si", 0.0018, 0.004, 0.9994], ["Si", 0.1684, 0.3353, 0.9989], ["Si", 0.3354, 0.668, 0.9997], ["Si", 0.3356, 0.1702, 1.0], ["Si", 0.5038, 0.5058, 0.0001], ["Si", 0.6679, 0.8387, 0.9999], ["Si", 0.5004, 0.0016, 0.0004], ["Si", 0.6706, 0.336, 0.0001], ["Si", 0.8367, 0.6714, 0.9991], ["Si", 0.835, 0.17, 0.9991], ["C", 0.1683, 0.6692, 0.0129], ["C", 0.335, 0.0036, 0.0137], ["C", 0.1683, 0.1696, 0.0129], ["C", 0.3349, 0.5012, 0.0129], ["C", 0.5004, 0.8347, 0.0135], ["C", 0.5029, 0.3376, 0.0129], ["C", 0.6698, 0.6714, 0.0128], ["C", 0.8353, 0.0041, 0.0129], ["C", 0.6688, 0.1684, 0.0133], ["C", 0.836, 0.5042, 0.0131], ["C", 0.0026, 0.837, 0.0129], ["C", 0.0017, 0.3359, 0.0126], ["Si", 0.1668, 0.667, 0.0536], ["Si", 0.3335, 0.0006, 0.0539], ["Si", 0.1668, 0.1672, 0.0535], ["Si", 0.3334, 0.4999, 0.0536], ["Si", 0.5, 0.8334, 0.0538], ["Si", 0.5004, 0.3341, 0.0536], ["Si", 0.6672, 0.6674, 0.0536], ["Si", 0.8337, 0.0009, 0.0535], ["Si", 0.6673, 0.1669, 0.0537], ["Si", 0.8339, 0.5009, 0.0536], ["Si", 0.0003, 0.834, 0.0536], ["Si", 0.0001, 0.3335, 0.0534], ["C", 0.1667, 0.5, 0.0671], ["C", 0.3333, 0.8333, 0.0671], ["C", 0.1667, 1.0, 0.0671], ["C", 0.3333, 0.3333, 0.0671], ["C", 0.5, 0.6667, 0.0671], ["C", 0.5, 0.1667, 0.0671], ["C", 0.6667, 0.5, 0.0671], ["C", 0.8333, 0.8333, 0.0671], ["C", 0.6667, 1.0, 0.0671], ["C", 0.8333, 0.3333, 0.0671], ["C", 0.0, 0.6667, 0.0671], ["C", 0.0, 0.1667, 0.0671], ["Si", 0.1667, 0.5, 0.1076], ["Si", 0.3333, 0.8333, 0.1076], ["Si", 0.1667, 1.0, 0.1076], ["Si", 0.3333, 0.3333, 0.1076], ["Si", 0.5, 0.6667, 0.1076], ["Si", 0.5, 0.1667, 0.1076], ["Si", 0.6667, 0.5, 0.1076], ["Si", 0.8333, 0.8333, 0.1076], ["Si", 0.6667, 1.0, 0.1076], ["Si", 0.8333, 0.3333, 0.1076], ["Si", 0.0, 0.6667, 0.1076], ["Si", 0.0, 0.1667, 0.1076], ["C", 0.1667, 0.6667, 0.121], ["C", 0.3333, 0.0, 0.121], ["C", 0.1667, 0.1667, 0.121], ["C", 0.3333, 0.5, 0.121], ["C", 0.5, 0.8333, 0.121], ["C", 0.5, 0.3333, 0.121], ["C", 0.6667, 0.6667, 0.121], ["C", 0.8333, 0.0, 0.121], ["C", 0.6667, 0.1667, 0.121], ["C", 0.8333, 0.5, 0.121], ["C", 0.0, 0.8333, 0.121], ["C", 0.0, 0.3333, 0.121], ["Si", 0.1667, 0.6667, 0.1614], ["Si", 0.3333, 0.0, 0.1614], ["Si", 0.1667, 0.1667, 0.1614], ["Si", 0.3333, 0.5, 0.1614], ["Si", 0.5, 0.8333, 0.1614], ["Si", 0.5, 0.3333, 0.1614], ["Si", 0.6667, 0.6667, 0.1614], ["Si", 0.8333, 0.0, 0.1614], ["Si", 0.6667, 0.1667, 0.1614], ["Si", 0.8333, 0.5, 0.1614], ["Si", 0.0, 0.8333, 0.1614], ["Si", 0.0, 0.3333, 0.1614], ["C", 1.0, 0.5, 0.1747], ["C", 0.1667, 0.8333, 0.1747], ["C", 0.0, 0.0, 0.1747], ["C", 0.1667, 0.3333, 0.1747], ["C", 0.3333, 0.6667, 0.1747], ["C", 0.3333, 0.1667, 0.1747], ["C", 0.5, 0.5, 0.1747], ["C", 0.6667, 0.8333, 0.1747], ["C", 0.5, 1.0, 0.1747], ["C", 0.6667, 0.3333, 0.1747], ["C", 0.8333, 0.6667, 0.1747], ["C", 0.8333, 0.1667, 0.1747], ["Si", 1.0, 0.5, 0.2151], ["Si", 0.1667, 0.8333, 0.2151], ["Si", 0.0, 0.0, 0.2151], ["Si", 0.1667, 0.3333, 0.2151], ["Si", 0.3333, 0.6667, 0.2151], ["Si", 0.3333, 0.1667, 0.2151], ["Si", 0.5, 0.5, 0.2151], ["Si", 0.6667, 0.8333, 0.2151], ["Si", 0.5, 1.0, 0.2151], ["Si", 0.6667, 0.3333, 0.2151], ["Si", 0.8333, 0.6667, 0.2151], ["Si", 0.8333, 0.1667, 0.2151], ["C", 0.1667, 0.6667, 0.2286], ["C", 0.3333, 0.0, 0.2286], ["C", 0.1667, 0.1667, 0.2286], ["C", 0.3333, 0.5, 0.2286], ["C", 0.5, 0.8333, 0.2286], ["C", 0.5, 0.3333, 0.2286], ["C", 0.6667, 0.6667, 0.2286], ["C", 0.8333, 0.0, 0.2286], ["C", 0.6667, 0.1667, 0.2286], ["C", 0.8333, 0.5, 0.2286], ["C", 0.0, 0.8333, 0.2286], ["C", 0.0, 0.3333, 0.2286], ["H", 0.1667, 0.6667, 0.2515], ["H", 0.3333, 0.0, 0.2515], ["H", 0.1667, 0.1667, 0.2515], ["H", 0.3333, 0.5, 0.2515], ["H", 0.5, 0.8333, 0.2515], ["H", 0.5, 0.3333, 0.2515], ["H", 0.6667, 0.6667, 0.2515], ["H", 0.8333, 0.0, 0.2515], ["H", 0.6667, 0.1667, 0.2515], ["H", 0.8333, 0.5, 0.2515], ["H", 0.0, 0.8333, 0.2515], ["H", 0.0, 0.3333, 0.2515], ["O", 0.1616, 0.5592, 0.734], ["O", 0.8232, 0.8112, 0.7698], ["O", 0.961, 0.1313, 0.9025], ["O", 0.6756, 0.3385, 0.9653], ["Zn", 0.3553, 0.0191, 0.9436], ["Ta", 0.6065, 0.219, 0.8945], ["Zn", 0.6838, 0.6941, 0.9437], ["O", 0.0278, 0.7352, 0.7249], ["Zn", 0.8283, 0.8397, 0.647], ["Zn", 0.6327, 0.3704, 0.7018], ["Zn", 0.0121, 0.8475, 0.9445], ["Zn", 0.5624, 0.0465, 0.8422], ["Zn", 0.7218, 0.1655, 0.712], ["Zn", 0.327, 0.4979, 0.9423], ["Zn", 0.509, 0.0444, 0.785], ["O", 0.3279, 0.6565, 0.9648], ["O", 0.8564, 0.8726, 0.7177], ["Zn", 0.546, 0.6737, 0.8867], ["O", 0.7193, 0.7745, 0.9063], ["Zn", 0.8564, 0.2293, 0.8046], ["Zn", 0.0357, 0.3541, 0.7435], ["O", 0.8253, 0.6626, 0.6214], ["O", 0.826, 0.4865, 0.6714], ["Zn", 0.7582, 0.3915, 0.7585], ["Zn", 0.1642, 0.4967, 0.6467], ["Zn", 0.3105, 0.8279, 0.6464], ["Zn", 0.042, 0.579, 0.8422], ["O", 0.3326, 0.5214, 0.671], ["O", 0.5092, 0.5149, 0.9639], ["O", 0.0613, 0.8431, 0.7925], ["Zn", 0.4065, 0.9809, 0.7056], ["Zn", 0.6546, 0.9943, 0.9433], ["O", 0.0771, 0.4209, 0.8535], ["Zn", 0.3892, 0.7564, 0.8287], ["O", 0.3861, 0.8929, 0.8607], ["O", 0.9951, 0.8424, 0.6652], ["Zn", 0.006, 0.5592, 0.7074], ["O", 0.1025, 0.7851, 0.8546], ["O", 0.3691, 0.5188, 0.9035], ["O", 0.6657, 0.8438, 0.9648], ["Zn", 0.1636, 0.8644, 0.755], ["Ta", 0.4868, 0.4959, 0.7595], ["Zn", 0.0116, 0.1703, 0.9417], ["O", 0.0295, 0.3815, 0.7862], ["Zn", 0.9885, 0.1486, 0.6547], ["Zn", 0.4851, 0.1691, 0.6496], ["O", 0.1608, 0.8316, 0.6204], ["Zn", 0.0488, 0.9014, 0.7029], ["O", 0.4958, 0.9972, 0.9657], ["O", 0.3778, 0.9194, 0.7534], ["O", 0.7947, 0.9902, 0.668], ["O", 0.8978, 0.5805, 0.773], ["O", 0.6982, 0.002, 0.736], ["Ta", 0.2295, 0.8722, 0.886], ["O", 0.6747, 0.1802, 0.6692], ["O", 0.451, 0.6404, 0.8503], ["O", 0.1676, 0.3417, 0.6214], ["O", 0.6605, 0.4918, 0.7358], ["O", 0.6733, 0.3335, 0.621], ["Zn", 0.4805, 0.5131, 0.6951], ["Zn", 0.1935, 0.2061, 0.7123], ["Ta", 0.8586, 0.7097, 0.8025], ["O", 0.3749, 0.0591, 0.8125], ["Zn", 0.8329, 0.6847, 0.738], ["O", 0.6369, 0.5574, 0.7942], ["O", 0.3326, 0.1696, 0.6215], ["O", 0.0659, 0.893, 0.9056], ["O", 0.569, 0.354, 0.9106], ["O", 0.1691, 0.3344, 0.9635], ["O", 0.5099, 0.3567, 0.6696], ["O", 0.3675, 0.526, 0.7849], ["O", 0.0207, 0.1679, 0.736], ["O", 0.1674, 0.1742, 0.6717], ["Zn", 0.0013, 0.6799, 0.6483], ["O", 0.8553, 0.5601, 0.8295], ["O", 0.8362, 0.1732, 0.9633], ["Zn", 0.4776, 0.8146, 0.743], ["O", 0.9826, 0.3282, 0.6671], ["O", 0.6576, 0.8281, 0.6203], ["O", 0.1992, 0.6761, 0.8109], ["O", 0.8415, 0.6852, 0.9639], ["O", 0.8618, 0.3584, 0.7261], ["Ta", 0.8594, 0.9933, 0.7505], ["Zn", 0.9097, 0.9337, 0.8968], ["Zn", 0.6637, 0.0041, 0.6421], ["O", 0.8157, 0.3307, 0.9012], ["Zn", 0.3488, 0.2191, 0.8138], ["O", 0.5565, 0.9182, 0.8097], ["O", 0.9959, 0.0104, 0.6214], ["O", 0.2105, 0.7255, 0.9088], ["Zn", 0.3949, 0.1685, 0.7455], ["O", 0.177, 0.8432, 0.9646], ["Zn", 0.75, 0.9453, 0.8215], ["Zn", 0.5083, 0.3428, 0.9477], ["O", 0.3048, 0.35, 0.8322], ["O", 0.5443, 0.1796, 0.7207], ["Zn", 0.1683, 0.6636, 0.9464], ["Zn", 0.9147, 0.2439, 0.8752], ["Zn", 0.1844, 0.4034, 0.8096], ["O", 0.0032, 0.0067, 0.9643], ["Zn", 0.7046, 0.3705, 0.8224], ["O", 0.3449, 0.1734, 0.9649], ["Zn", 0.8371, 0.3504, 0.9423], ["Zn", 0.1671, 0.0086, 0.6472], ["Zn", 0.6722, 0.8394, 0.6968], ["O", 0.4193, 0.296, 0.7752], ["O", 0.6861, 0.2478, 0.7898], ["O", 0.5973, 0.2405, 0.8543], ["Zn", 0.3213, 0.3314, 0.6474], ["O", 0.6373, 0.6697, 0.6717], ["O", 0.3668, 0.3836, 0.7263], ["O", 0.4662, 0.8305, 0.6991], ["O", 0.1489, 0.6489, 0.6709], ["O", 0.4927, 0.497, 0.6204], ["Zn", 0.2609, 0.464, 0.8691], ["O", 0.8278, 0.1815, 0.6202], ["O", 0.3717, 0.0612, 0.9032], ["Zn", 0.6622, 0.5169, 0.6458], ["O", 0.0004, 0.5044, 0.9641], ["O", 0.8628, 0.0631, 0.7877], ["O", 0.6144, 0.0588, 0.9095], ["Zn", 0.0889, 0.5899, 0.7752], ["O", 0.3321, 0.6766, 0.6214], ["O", 0.5004, 0.9986, 0.6215], ["O", 0.3333, 0.9929, 0.6687], ["O", 0.2072, 0.0362, 0.729], ["O", 0.9831, 0.4923, 0.6207], ["O", 0.538, 0.6731, 0.7384], ["Ta", 0.832, 0.3373, 0.6493], ["Zn", 0.4904, 0.6595, 0.6428], ["Zn", 0.2892, 0.6365, 0.6999], ["O", 0.7885, 0.1314, 0.8424], ["Zn", 0.4905, 0.5414, 0.8211], ["Zn", 0.2117, 0.8723, 0.8193], ["O", 0.8133, 0.8111, 0.8294]]}, "structure_after_r2scan": {"lattice_angstrom": [[9.228, 5.328, 0.0], [-9.228, 5.328, 0.0], [0.0, 0.0, 46.812]], "sites_fractional": [["Si", 0.996, 0.4968, 0.5851], ["Si", 0.163, 0.8313, 0.5853], ["Si", 0.9996, 0.0021, 0.5857], ["Si", 0.1659, 0.3324, 0.5865], ["Si", 0.3323, 0.6668, 0.5856], ["Si", 0.3314, 0.1654, 0.586], ["Si", 0.4978, 0.4973, 0.5859], ["Si", 0.6633, 0.8301, 0.585], ["Si", 0.4988, 0.9981, 0.5857], ["Si", 0.6661, 0.3313, 0.5855], ["Si", 0.8295, 0.6635, 0.586], ["Si", 0.8322, 0.1675, 0.5848], ["C", 0.1641, 0.6643, 0.5725], ["C", 0.3319, 0.9986, 0.5726], ["C", 0.1663, 0.1671, 0.5723], ["C", 0.3321, 0.4995, 0.5727], ["C", 0.4983, 0.8322, 0.572], ["C", 0.4993, 0.3317, 0.5727], ["C", 0.6644, 0.6643, 0.5722], ["C", 0.831, 0.9992, 0.5725], ["C", 0.6646, 0.1652, 0.5719], ["C", 0.8312, 0.4988, 0.5721], ["C", 0.9964, 0.8323, 0.5726], ["C", 0.9998, 0.3325, 0.5721], ["Si", 0.1662, 0.666, 0.5319], ["Si", 0.3332, 0.9999, 0.532], ["Si", 0.1667, 0.1669, 0.532], ["Si", 0.333, 0.4998, 0.5321], ["Si", 0.4996, 0.8331, 0.5317], ["Si", 0.4999, 0.333, 0.532], ["Si", 0.6662, 0.6661, 0.5318], ["Si", 0.8329, 0.9998, 0.5319], ["Si", 0.666, 0.1663, 0.5317], ["Si", 0.8328, 0.4998, 0.5317], ["Si", 0.9991, 0.8331, 0.532], ["Si", 0.0003, 0.3332, 0.5318], ["C", 0.1667, 0.5, 0.5183], ["C", 0.3333, 0.8333, 0.5183], ["C", 0.1667, 1.0, 0.5183], ["C", 0.3333, 0.3333, 0.5183], ["C", 0.5, 0.6667, 0.5183], ["C", 0.5, 0.1667, 0.5183], ["C", 0.6667, 0.5, 0.5183], ["C", 0.8333, 0.8333, 0.5183], ["C", 0.6667, 1.0, 0.5183], ["C", 0.8333, 0.3333, 0.5183], ["C", 0.0, 0.6667, 0.5183], ["C", 0.0, 0.1667, 0.5183], ["Si", 0.1667, 0.5, 0.4778], ["Si", 0.3333, 0.8333, 0.4778], ["Si", 0.1667, 1.0, 0.4778], ["Si", 0.3333, 0.3333, 0.4778], ["Si", 0.5, 0.6667, 0.4778], ["Si", 0.5, 0.1667, 0.4778], ["Si", 0.6667, 0.5, 0.4778], ["Si", 0.8333, 0.8333, 0.4778], ["Si", 0.6667, 1.0, 0.4778], ["Si", 0.8333, 0.3333, 0.4778], ["Si", 0.0, 0.6667, 0.4778], ["Si", 0.0, 0.1667, 0.4778], ["C", 0.1667, 0.6667, 0.4644], ["C", 0.3333, 0.0, 0.4644], ["C", 0.1667, 0.1667, 0.4644], ["C", 0.3333, 0.5, 0.4644], ["C", 0.5, 0.8333, 0.4644], ["C", 0.5, 0.3333, 0.4644], ["C", 0.6667, 0.6667, 0.4644], ["C", 0.8333, 0.0, 0.4644], ["C", 0.6667, 0.1667, 0.4644], ["C", 0.8333, 0.5, 0.4644], ["C", 0.0, 0.8333, 0.4644], ["C", 0.0, 0.3333, 0.4644], ["Si", 0.1667, 0.6667, 0.424], ["Si", 0.3333, 0.0, 0.424], ["Si", 0.1667, 0.1667, 0.424], ["Si", 0.3333, 0.5, 0.424], ["Si", 0.5, 0.8333, 0.424], ["Si", 0.5, 0.3333, 0.424], ["Si", 0.6667, 0.6667, 0.424], ["Si", 0.8333, 0.0, 0.424], ["Si", 0.6667, 0.1667, 0.424], ["Si", 0.8333, 0.5, 0.424], ["Si", 0.0, 0.8333, 0.424], ["Si", 0.0, 0.3333, 0.424], ["C", 1.0, 0.5, 0.4107], ["C", 0.1667, 0.8333, 0.4107], ["C", 0.0, 0.0, 0.4107], ["C", 0.1667, 0.3333, 0.4107], ["C", 0.3333, 0.6667, 0.4107], ["C", 0.3333, 0.1667, 0.4107], ["C", 0.5, 0.5, 0.4107], ["C", 0.6667, 0.8333, 0.4107], ["C", 0.5, 1.0, 0.4107], ["C", 0.6667, 0.3333, 0.4107], ["C", 0.8333, 0.6667, 0.4107], ["C", 0.8333, 0.1667, 0.4107], ["Si", 1.0, 0.5, 0.3703], ["Si", 0.1667, 0.8333, 0.3703], ["Si", 0.0, 0.0, 0.3703], ["Si", 0.1667, 0.3333, 0.3703], ["Si", 0.3333, 0.6667, 0.3703], ["Si", 0.3333, 0.1667, 0.3703], ["Si", 0.5, 0.5, 0.3703], ["Si", 0.6667, 0.8333, 0.3703], ["Si", 0.5, 1.0, 0.3703], ["Si", 0.6667, 0.3333, 0.3703], ["Si", 0.8333, 0.6667, 0.3703], ["Si", 0.8333, 0.1667, 0.3703], ["C", 0.1667, 0.6667, 0.3568], ["C", 0.3333, 0.0, 0.3568], ["C", 0.1667, 0.1667, 0.3568], ["C", 0.3333, 0.5, 0.3568], ["C", 0.5, 0.8333, 0.3568], ["C", 0.5, 0.3333, 0.3568], ["C", 0.6667, 0.6667, 0.3568], ["C", 0.8333, 0.0, 0.3568], ["C", 0.6667, 0.1667, 0.3568], ["C", 0.8333, 0.5, 0.3568], ["C", 0.0, 0.8333, 0.3568], ["C", 0.0, 0.3333, 0.3568], ["H", 0.1667, 0.6667, 0.3339], ["H", 0.3333, 0.0, 0.3339], ["H", 0.1667, 0.1667, 0.3339], ["H", 0.3333, 0.5, 0.3339], ["H", 0.5, 0.8333, 0.3339], ["H", 0.5, 0.3333, 0.3339], ["H", 0.6667, 0.6667, 0.3339], ["H", 0.8333, 0.0, 0.3339], ["H", 0.6667, 0.1667, 0.3339], ["H", 0.8333, 0.5, 0.3339], ["H", 0.0, 0.8333, 0.3339], ["H", 0.0, 0.3333, 0.3339], ["Si", 0.9993, 0.4994, 0.9998], ["Si", 0.1698, 0.8354, 0.0008], ["Si", 0.0012, 0.0007, 0.9997], ["Si", 0.1668, 0.3328, 0.9992], ["Si", 0.3354, 0.6659, 0.9999], ["Si", 0.3345, 0.1683, 0.9999], ["Si", 0.503, 0.5029, 0.0002], ["Si", 0.6673, 0.8363, 0.9997], ["Si", 0.5011, 0.0005, 0.9999], ["Si", 0.6693, 0.3339, 0.0001], ["Si", 0.8358, 0.6685, 0.9995], ["Si", 0.8339, 0.1669, 0.9992], ["C", 0.1677, 0.6667, 0.0129], ["C", 0.335, 0.0018, 0.0134], ["C", 0.1674, 0.1674, 0.0131], ["C", 0.3344, 0.4992, 0.013], ["C", 0.5003, 0.8336, 0.0133], ["C", 0.502, 0.3353, 0.013], ["C", 0.6689, 0.6692, 0.0129], ["C", 0.8348, 0.0015, 0.013], ["C", 0.6683, 0.1668, 0.0132], ["C", 0.8346, 0.5017, 0.0132], ["C", 0.0021, 0.8344, 0.0131], ["C", 0.0004, 0.3333, 0.0128], ["Si", 0.1667, 0.6665, 0.0536], ["Si", 0.3336, 0.0003, 0.0538], ["Si", 0.1666, 0.1668, 0.0535], ["Si", 0.3334, 0.4995, 0.0536], ["Si", 0.5, 0.8333, 0.0536], ["Si", 0.5002, 0.3337, 0.0536], ["Si", 0.6671, 0.6671, 0.0536], ["Si", 0.8335, 0.0005, 0.0535], ["Si", 0.6671, 0.1665, 0.0536], ["Si", 0.8335, 0.5004, 0.0536], ["Si", 0.0002, 0.8334, 0.0537], ["Si", 0.9998, 0.3329, 0.0534], ["C", 0.1667, 0.5, 0.0671], ["C", 0.3333, 0.8333, 0.0671], ["C", 0.1667, 1.0, 0.0671], ["C", 0.3333, 0.3333, 0.0671], ["C", 0.5, 0.6667, 0.0671], ["C", 0.5, 0.1667, 0.0671], ["C", 0.6667, 0.5, 0.0671], ["C", 0.8333, 0.8333, 0.0671], ["C", 0.6667, 1.0, 0.0671], ["C", 0.8333, 0.3333, 0.0671], ["C", 0.0, 0.6667, 0.0671], ["C", 0.0, 0.1667, 0.0671], ["Si", 0.1667, 0.5, 0.1076], ["Si", 0.3333, 0.8333, 0.1076], ["Si", 0.1667, 1.0, 0.1076], ["Si", 0.3333, 0.3333, 0.1076], ["Si", 0.5, 0.6667, 0.1076], ["Si", 0.5, 0.1667, 0.1076], ["Si", 0.6667, 0.5, 0.1076], ["Si", 0.8333, 0.8333, 0.1076], ["Si", 0.6667, 1.0, 0.1076], ["Si", 0.8333, 0.3333, 0.1076], ["Si", 0.0, 0.6667, 0.1076], ["Si", 0.0, 0.1667, 0.1076], ["C", 0.1667, 0.6667, 0.121], ["C", 0.3333, 0.0, 0.121], ["C", 0.1667, 0.1667, 0.121], ["C", 0.3333, 0.5, 0.121], ["C", 0.5, 0.8333, 0.121], ["C", 0.5, 0.3333, 0.121], ["C", 0.6667, 0.6667, 0.121], ["C", 0.8333, 0.0, 0.121], ["C", 0.6667, 0.1667, 0.121], ["C", 0.8333, 0.5, 0.121], ["C", 0.0, 0.8333, 0.121], ["C", 0.0, 0.3333, 0.121], ["Si", 0.1667, 0.6667, 0.1614], ["Si", 0.3333, 0.0, 0.1614], ["Si", 0.1667, 0.1667, 0.1614], ["Si", 0.3333, 0.5, 0.1614], ["Si", 0.5, 0.8333, 0.1614], ["Si", 0.5, 0.3333, 0.1614], ["Si", 0.6667, 0.6667, 0.1614], ["Si", 0.8333, 0.0, 0.1614], ["Si", 0.6667, 0.1667, 0.1614], ["Si", 0.8333, 0.5, 0.1614], ["Si", 0.0, 0.8333, 0.1614], ["Si", 0.0, 0.3333, 0.1614], ["C", 1.0, 0.5, 0.1747], ["C", 0.1667, 0.8333, 0.1747], ["C", 0.0, 0.0, 0.1747], ["C", 0.1667, 0.3333, 0.1747], ["C", 0.3333, 0.6667, 0.1747], ["C", 0.3333, 0.1667, 0.1747], ["C", 0.5, 0.5, 0.1747], ["C", 0.6667, 0.8333, 0.1747], ["C", 0.5, 1.0, 0.1747], ["C", 0.6667, 0.3333, 0.1747], ["C", 0.8333, 0.6667, 0.1747], ["C", 0.8333, 0.1667, 0.1747], ["Si", 1.0, 0.5, 0.2151], ["Si", 0.1667, 0.8333, 0.2151], ["Si", 0.0, 0.0, 0.2151], ["Si", 0.1667, 0.3333, 0.2151], ["Si", 0.3333, 0.6667, 0.2151], ["Si", 0.3333, 0.1667, 0.2151], ["Si", 0.5, 0.5, 0.2151], ["Si", 0.6667, 0.8333, 0.2151], ["Si", 0.5, 1.0, 0.2151], ["Si", 0.6667, 0.3333, 0.2151], ["Si", 0.8333, 0.6667, 0.2151], ["Si", 0.8333, 0.1667, 0.2151], ["C", 0.1667, 0.6667, 0.2286], ["C", 0.3333, 0.0, 0.2286], ["C", 0.1667, 0.1667, 0.2286], ["C", 0.3333, 0.5, 0.2286], ["C", 0.5, 0.8333, 0.2286], ["C", 0.5, 0.3333, 0.2286], ["C", 0.6667, 0.6667, 0.2286], ["C", 0.8333, 0.0, 0.2286], ["C", 0.6667, 0.1667, 0.2286], ["C", 0.8333, 0.5, 0.2286], ["C", 0.0, 0.8333, 0.2286], ["C", 0.0, 0.3333, 0.2286], ["H", 0.1667, 0.6667, 0.2515], ["H", 0.3333, 0.0, 0.2515], ["H", 0.1667, 0.1667, 0.2515], ["H", 0.3333, 0.5, 0.2515], ["H", 0.5, 0.8333, 0.2515], ["H", 0.5, 0.3333, 0.2515], ["H", 0.6667, 0.6667, 0.2515], ["H", 0.8333, 0.0, 0.2515], ["H", 0.6667, 0.1667, 0.2515], ["H", 0.8333, 0.5, 0.2515], ["H", 0.0, 0.8333, 0.2515], ["H", 0.0, 0.3333, 0.2515], ["O", 0.1371, 0.5131, 0.7343], ["O", 0.7992, 0.7652, 0.7713], ["O", 0.9654, 0.1153, 0.9039], ["O", 0.6726, 0.3358, 0.9652], ["Zn", 0.3472, 0.0132, 0.9449], ["Ta", 0.5987, 0.1949, 0.8946], ["Zn", 0.6811, 0.6867, 0.9446], ["O", 0.0171, 0.69, 0.7256], ["Zn", 0.8391, 0.8409, 0.6419], ["Zn", 0.5376, 0.3167, 0.7071], ["Zn", 0.0093, 0.8398, 0.9451], ["Zn", 0.5846, 0.9949, 0.8538], ["Zn", 0.6965, 0.1308, 0.7106], ["Zn", 0.325, 0.4926, 0.9434], ["Zn", 0.5025, 0.0047, 0.7946], ["O", 0.3294, 0.6545, 0.9649], ["O", 0.8649, 0.8348, 0.7205], ["Zn", 0.5428, 0.6481, 0.8876], ["O", 0.7176, 0.7571, 0.9063], ["Zn", 0.8456, 0.1905, 0.806], ["Zn", 0.0229, 0.3076, 0.7442], ["O", 0.8216, 0.6567, 0.6215], ["O", 0.8375, 0.4837, 0.6715], ["Zn", 0.738, 0.3434, 0.7586], ["Zn", 0.1638, 0.4923, 0.6452], ["Zn", 0.3085, 0.8208, 0.6449], ["Zn", 0.0348, 0.548, 0.844], ["O", 0.3269, 0.5122, 0.6714], ["O", 0.5084, 0.5094, 0.9641], ["O", 0.0448, 0.7983, 0.7917], ["Zn", 0.3715, 0.9633, 0.7041], ["Zn", 0.6508, 0.9853, 0.9421], ["O", 0.076, 0.3949, 0.8554], ["Zn", 0.375, 0.7216, 0.8311], ["O", 0.3809, 0.8604, 0.8628], ["O", 0.9915, 0.8338, 0.6647], ["Zn", 0.9677, 0.5018, 0.7085], ["O", 0.0983, 0.7562, 0.8556], ["O", 0.3688, 0.4931, 0.9051], ["O", 0.6649, 0.8392, 0.9646], ["Zn", 0.1552, 0.8154, 0.7553], ["Ta", 0.4706, 0.4523, 0.7612], ["Zn", 0.0105, 0.1632, 0.9429], ["O", 0.0192, 0.3397, 0.7875], ["Zn", 0.9998, 0.1528, 0.6538], ["Zn", 0.487, 0.1615, 0.6467], ["O", 0.1575, 0.8267, 0.62], ["Zn", 0.046, 0.8551, 0.7026], ["O", 0.4991, 0.9986, 0.965], ["O", 0.3707, 0.8893, 0.762], ["O", 0.8063, 0.9873, 0.6667], ["O", 0.8811, 0.534, 0.7741], ["O", 0.6948, 0.9614, 0.7331], ["Ta", 0.2235, 0.8453, 0.887], ["O", 0.6746, 0.1669, 0.6691], ["O", 0.4454, 0.6086, 0.8517], ["O", 0.1669, 0.3345, 0.6218], ["O", 0.6443, 0.4534, 0.7395], ["O", 0.6753, 0.3287, 0.6211], ["Zn", 0.4646, 0.5365, 0.7006], ["Zn", 0.1925, 0.1652, 0.7133], ["Ta", 0.8452, 0.6665, 0.8033], ["O", 0.3462, 0.0257, 0.8125], ["Zn", 0.8243, 0.6407, 0.7402], ["O", 0.6233, 0.5097, 0.7969], ["O", 0.3309, 0.1667, 0.6211], ["O", 0.0655, 0.876, 0.9059], ["O", 0.5573, 0.3297, 0.9096], ["O", 0.1656, 0.3305, 0.9639], ["O", 0.5072, 0.3384, 0.6684], ["O", 0.3589, 0.4884, 0.7878], ["O", 0.0192, 0.1242, 0.7386], ["O", 0.1687, 0.1637, 0.6726], ["Zn", 0.9989, 0.6703, 0.6474], ["O", 0.8473, 0.5228, 0.8311], ["O", 0.8336, 0.1667, 0.9633], ["Zn", 0.4728, 0.7971, 0.7418], ["O", 0.9833, 0.3241, 0.6674], ["O", 0.6578, 0.8238, 0.6205], ["O", 0.1877, 0.6368, 0.8119], ["O", 0.8402, 0.6795, 0.9642], ["O", 0.8466, 0.3079, 0.7284], ["Ta", 0.8489, 0.9533, 0.7515], ["Zn", 0.9079, 0.9172, 0.8974], ["Zn", 0.6685, 0.0003, 0.6414], ["O", 0.8071, 0.3078, 0.9027], ["Zn", 0.3246, 0.1855, 0.8154], ["O", 0.5552, 0.8825, 0.8164], ["O", 0.0003, 0.0094, 0.6207], ["O", 0.1982, 0.6946, 0.909], ["Zn", 0.385, 0.0935, 0.7551], ["O", 0.1758, 0.8381, 0.9648], ["Zn", 0.7491, 0.9057, 0.8228], ["Zn", 0.5065, 0.3392, 0.9468], ["O", 0.2915, 0.3178, 0.8354], ["O", 0.5268, 0.1455, 0.7239], ["Zn", 0.166, 0.6573, 0.9477], ["Zn", 0.9145, 0.2233, 0.8772], ["Zn", 0.176, 0.3821, 0.8126], ["O", 0.003, 0.9998, 0.9646], ["Zn", 0.6924, 0.3355, 0.8229], ["O", 0.3423, 0.1712, 0.9648], ["Zn", 0.8341, 0.3441, 0.9432], ["Zn", 0.1672, 0.0032, 0.6469], ["Zn", 0.7271, 0.8363, 0.694], ["O", 0.3897, 0.2516, 0.7753], ["O", 0.6742, 0.2078, 0.792], ["O", 0.594, 0.2022, 0.8549], ["Zn", 0.3254, 0.3272, 0.6494], ["O", 0.6272, 0.6561, 0.6736], ["O", 0.3667, 0.3499, 0.7253], ["O", 0.4198, 0.8113, 0.7031], ["O", 0.1508, 0.6461, 0.668], ["O", 0.4962, 0.4943, 0.6211], ["Zn", 0.2598, 0.4281, 0.8708], ["O", 0.8298, 0.1767, 0.6201], ["O", 0.3724, 0.0354, 0.9042], ["Zn", 0.6619, 0.511, 0.6488], ["O", 0.9966, 0.499, 0.9645], ["O", 0.8441, 0.0212, 0.7884], ["O", 0.6176, 0.029, 0.9048], ["Zn", 0.0724, 0.5433, 0.7757], ["O", 0.3353, 0.6724, 0.6211], ["O", 0.5028, 0.9959, 0.6211], ["O", 0.3315, 0.9893, 0.6659], ["O", 0.2141, 0.9922, 0.7273], ["O", 0.9824, 0.4857, 0.6205], ["O", 0.5068, 0.629, 0.7396], ["Ta", 0.8298, 0.3294, 0.6496], ["Zn", 0.4881, 0.6511, 0.6432], ["Zn", 0.2546, 0.6185, 0.7], ["O", 0.7965, 0.0968, 0.8449], ["Zn", 0.4819, 0.5058, 0.8231], ["Zn", 0.1955, 0.8348, 0.819], ["O", 0.8114, 0.7732, 0.8309]]}, "definitions": "The barrier for holes is the channel's valence edge less the insulator's, and that for electrons is the insulator's conduction edge less the channel's. By our own rule, the glass's valence edge passes over one filled level for every 20 anions, which in oxides usually puts it 0.2 to 0.7 eV under the highest, and with nitrogen can put it further. Its conduction edge passes over up to as many empty levels that are spread over fewer than ten atoms.", "run_times": ["r²SCAN and HSE06 on the channel's crystal (8 atoms): 8 s on 16 vCPUs (Intel Xeon).", "melt, quench and vibrations of the glass with PET-MAD, 6 runs (131 atoms): 2,982 to 3,126 s each on 4 vCPUs (AMD EPYC).", "r²SCAN relaxation of the glass in the DFT code, 6 runs (131 atoms): 144 to 1,215 s each on 16 vCPUs (AMD EPYC, Intel Xeon).", "levels of the glass in the DFT code, once with HSE06 and twice with dielectric-dependent PBE0, 6 runs (131 atoms): 438 to 1,562 s each on 16 vCPUs (AMD EPYC, Intel Xeon).", "melt and quench of the insulator on the channel with PET-MAD, 10 runs (303 atoms): 1,312 to 2,355 s each on 16 vCPUs (AMD EPYC).", "r²SCAN relaxation of the stack in the DFT code, 10 runs (399 atoms): 223 to 503 s each on 16 vCPUs (AMD EPYC, Intel Xeon)."]}